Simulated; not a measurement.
{"formula": "MgIn3Ga", "space_group": "P-1", "property": "orbital make-up of the electronic states", "method": {"name": "r²SCAN, with Löwdin's projections of the states", "program": "our DFT code", "known_error": "In our tests on 61 crystals, our DFT code and VASP agreed within 0.05 eV on a centre and 1 point on a share nine times in ten, but another choice of orbitals often changes a share by 10 to 60% of itself, and typically moves a centre by 0.1 eV, or by 0.3 for an early metal's d and 0.7 for a metal's p."}, "notes": ["Our DFT code projects the states on free atoms' orbitals, made orthogonal by Löwdin's method, and our own script averages over energy, so counts and shares are approximate.", "A shell's centre is the mean energy of the middle 80% of its filled states, over all its element's atoms, and its marks are the means around their 10% and 90% points. Its count includes its share of the bonds, so a formally empty shell has one too.", "Energies are from the Fermi level, and states are counted down to −17 eV. A shell may have gaps between its marks, so its centre is a mean and needn't be a level. Weight in a distant band can pull a mark far out, and the centre too.", "Densities of states are of both spins, and are converged to about 5%, except beside narrow peaks and in dips. Those at the Fermi level are averaged over about 0.1 eV, so beside a steep edge they take in its tail.", "The rest of the states lies in shells that aren't named, such as most elements' outer s, or in no orbital, as between the atoms. Most metals' empty p shells aren't projected on, so their neighbours' counts and shares take in part of that weight.", "These states are calculated without spin–orbit coupling, which would split In 5p.", "The remaining notes are on the crystal's structure and ground state.", "The crystal's structure is within 0.1 Å of space group C2/m."], "caution": "The crystal's structure or ground state is in some doubt; see the notes after the results.", "values": {"filled_shells": {"In 5s": {"electrons_per_atom": 1.3, "centre_eV": -4.9, "lower_mark_eV": -8.7, "upper_mark_eV": -1.1}, "In 5p": {"electrons_per_atom": 2.0, "centre_eV": -3.46, "lower_mark_eV": -7.9, "upper_mark_eV": -0.6}, "Ga 4s": {"electrons_per_atom": 1.3, "centre_eV": -5.91, "lower_mark_eV": -9.2, "upper_mark_eV": -1.7}, "Ga 4p": {"electrons_per_atom": 2.3, "centre_eV": -3.23, "lower_mark_eV": -7.4, "upper_mark_eV": -0.5}}, "states_at_the_fermi_level_per_eV_per_atom": 0.36, "mean_states_per_eV_per_atom_in_ranges_from_the_fermi_level": {"−1.5 to 0 eV": 0.41, "−0.3 to 0 eV": 0.39, "0 to 0.3 eV": 0.36, "0 to 1.5 eV": 0.4}, "shares_at_the_fermi_level_percent": {"In 5p": 47, "In 5s": 20, "Ga 4p": 19, "Ga 4s": 4, "the rest": 9}, "states_at_the_fermi_level_per_eV_per_atom_of_its_element": {"In 5s": 0.12, "In 5p": 0.29, "Ga 4s": 0.075, "Ga 4p": 0.35}}, "structure": {"cell": {"a": 4.257, "b": 6.1, "c": 9.246, "alpha": 89.47, "beta": 76.94, "gamma": 90.16}, "sites": [["Mg", "2i", 0.0986, -0.0047, 0.3006], ["In", "2i", 0.112, 0.508, 0.2764], ["In", "2i", 0.2852, 0.2356, 0.9275], ["In", "2i", 0.4939, 0.7483, 0.5132], ["Ga", "2i", 0.3231, 0.7598, 0.8546]], "relaxed_in": "r²SCAN", "starting_structure": "a calculated one from the Alexandria database"}, "ground_state": {"method": "r²SCAN", "program": "our DFT code", "energy_above_hull_meV_per_atom": 67, "magnetic_order": "none"}, "notes_on_the_results": {"notes": ["Within 1.5 eV of the Fermi level the density of states, per eV and atom and averaged over about 0.1 eV, is highest (0.45) at −0.90 eV. Within 1.5 eV of the Fermi level it is lowest (0.36) at +0.25 eV.", "The remaining notes are on the crystal's structure and ground state.", "The crystal's relaxation moved far from the starting structure."]}, "run_times": {"this_property": ["Our DFT code, r²SCAN single point with density of states (10 atoms, 216 k-points, 1,408-point k-mesh for the density of states): 62 s on 16 vCPUs (AMD EPYC)."]}}